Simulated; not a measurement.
{"formula": "LaZrRh2", "space_group": "P4/mmm", "property": "electric field gradients and quadrupole couplings", "method": {"name": "r²SCAN", "program": "dft", "known_error": "In our tests on 74 crystals, 83 quadrupole couplings of various elements lay typically 10% from the measured ones, and within 25% four times in five, though small ones can be far off."}, "notes": ["The gradients are for atoms at rest. Vzz is the tensor's principal value of largest size. A coupling is the size of eQVzz/h, for the isotope's tabulated quadrupole moment Q (Stone, IAEA, INDC(NDS)-0833, 2021)."], "caution": "Some of these results are doubtful; see the notes after them.", "values": {"sites": {"La": {"Vzz_1e21_V_per_m2": -19.0, "asymmetry": 0.0, "Vzz_axis": "along c", "isotope": "139La", "quadrupole_coupling_size_MHz": 94.9, "highest_NQR_line_MHz": 20.3}, "Zr": {"Vzz_1e21_V_per_m2": 2.53, "asymmetry": 0.0, "isotope": "91Zr", "quadrupole_coupling_size_MHz": 10.8, "highest_NQR_line_MHz": 3.23}, "Rh": {"Vzz_1e21_V_per_m2": -0.59, "asymmetry": 0.0}}}, "structure": {"cell": {"a": 3.32, "c": 7.308}, "sites": [["La", "1a", 0, 0, 0], ["Zr", "1b", 0, 0, 0.5], ["Rh", "2h", 0.5, 0.5, 0.2952]], "relaxed_in": "r²SCAN", "starting_structure": "a calculated one from the Alexandria database"}, "ground_state": {"method": "r²SCAN", "program": "dft", "energy_above_hull_meV_per_atom": 96, "magnetic_order": "none"}, "notes_on_the_results": {"notes": ["At Zr and Rh, a coarser mesh of k-points may change the gradient by up to a quarter, or by 0.04 × 10²¹ V/m² where it is small."]}, "run_times": {"this_property": ["r²SCAN single point with electric field gradients (4 atoms, 12,500 k-points): 13 s on 16 vCPUs (AMD EPYC).", "r²SCAN single point with electric field gradients (4 atoms, 5,054 k-points): 21 s on 4 vCPUs (AMD EPYC).", "Together these used 4.9 vCPU-minutes."]}}